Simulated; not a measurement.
{"material": "amorphous SiO₂/largely crystalline HfO₂ with an oxide layer of 50% B and 50% Sc", "family": "dipole layers between amorphous silica and largely crystalline hafnia", "design": {"dopant": "B", "codopant": "Sc", "share": 50}, "added_cations_1e14_per_cm2": {"B": 3.63, "Sc": 3.63}, "method": "Learned potentials made this structure. NEP89 quenched the two films, and PET-MAD relaxed them, and then, with every mass set to 25 u, melted the middle of the stack at 5000 K, held it at 3200 K for 4.5 ps, cooled it to 1400 K in 9 ps and then to 100 K, and relaxed it. r²SCAN at 500 eV (PAW, Γ point, dipole correction) then relaxed it for up to 12 steps, towards 0.12 eV/Å. Atoms tagged 0 stayed where the potentials put them, and those tagged 2 moved as one body. The undoped stacks' and crystalline oxides' values were calculated beforehand in the DFT code, with the same PAW files. A threshold shift is the vacuum step of a blank, which is the same stack with a layer of HfO₂, less this stack's.", "check_against_measurements": "This method missed its check: for six elements, differences between mean shifts were 0.32 V off, where 0.25 was allowed and predicting no change gives 0.44. That supports a large change's direction, and not its size. The other quantities are unchecked. No measured shift was compared for B. Measured with Sc alone, in other stacks: −0.05 V for a whole film of its oxide, with fixed charge taken out (Adachi et al., ECS Transactions 11(4), 157, 2007).", "limits": "There is no silicon channel, gate metal or fixed charge, and the layer was put at the interface by hand. The potentials have no explicit long-range electrostatics. PET-MAD's energies favour large dipoles more than r²SCAN's do, so it probably exaggerates differences between layers. The slab's free faces can set its gap. The melt's height is fixed by an assumed volume for each oxide, which the added thickness mostly repeats.", "note": "This is one small glass. Its step scatters from glass to glass by 0.6 to 1.2 V, depending on the layer, so only the mean of many is a prediction. A state's shares are as the DFT code divides it among the atoms, and another division would give other shares.", "zero_of_the_shifts": "The blank only adds HfO₂ to HfO₂, which should shift nothing, yet its vacuum step lies 0.26 ± 0.05 V from that of the stack with no layer, for an unknown cause. So the zero of these shifts is unsure by about that much, and those from the blank were mostly more negative than the measured ones. This layer's mean shift is negative from the blank and positive from the stack with no layer, so the calculation doesn't show which way it moves a threshold.", "threshold_shift_of_all_cells_V": {"mean": -0.208, "standard_error": 0.075, "cells": 126, "mean_from_the_stack_with_no_layer": 0.061}, "r2SCAN": {"vacuum_step_hafnia_less_silica_eV": -0.105, "slab_gap_eV": 3.146, "highest_filled_state_shares": {"O": 0.94, "Si": 0.0, "Hf": 0.04, "Sc": 0.01, "B": 0.0}, "lowest_empty_state_shares": {"O": 0.56, "Si": 0.44, "Hf": 0.0, "Sc": 0.0, "B": 0.0}, "threshold_shift_V": -1.415, "largest_force_left_eV_per_angstrom": 0.086, "dopants": {"B": {"effective_coordination_number": 2.97, "oxygen_bond_angstrom": 1.368, "share_of_its_oxygens_on_Si": 0.36, "share_of_its_oxygens_on_Hf": 0.45}, "Sc": {"effective_coordination_number": 5.13, "oxygen_bond_angstrom": 2.098, "share_of_its_oxygens_on_Si": 0.11, "share_of_its_oxygens_on_Hf": 0.83}}, "Si_O_Si_bridges": 44, "oxygens_on_one_Si": 7, "O_O_bonds": 0}, "structure_from_the_learned_potentials": {"cell_angstrom": [10.5, 10.5, 29.0], "elements": "O Si O Si O O O Si O O Si Si O O Si Si O Si O Si O O O O O O Si O O Si Si O Si O O O O O O O O O Si O Si Si Si Si O O O O O O O O Si Si O O O O Si Si O O Si O O O O Si O O Hf O Hf O O O O O O O Hf Hf O Hf O O O O O O O O O O O Hf O Hf O O O Hf Hf O Hf O Hf O O O O Hf O O O O O Hf Hf Hf O Hf O Hf O O O O O Hf Hf O Hf Hf Hf O Hf O Hf O O O Sc Sc O O B O Sc B O O O Sc O O B B O O", "tags": "10011010111001110001011000111001110010000001100101111000100010110011111012112111111111122212211122222221211122212221212122211111222121122221112211111111111111111111", "positions_angstrom": [[5.508, 2.118, 12.434], [8.084, 5.656, 6.727], [2.458, 1.23, 7.923], [9.515, 0.822, 15.125], [4.464, 6.172, 9.988], [4.621, 7.228, 5.632], [2.279, 3.104, 10.049], [8.967, 0.831, 7.311], [5.502, 6.507, 12.331], [6.204, 8.635, 10.973], [2.466, 3.65, 11.563], [7.81, 8.662, 6.928], [7.625, 8.585, 8.561], [10.435, 7.202, 12.532], [5.042, 5.379, 11.27], [6.912, 9.374, 9.74], [8.011, 5.58, 8.355], [2.859, 3.557, 5.894], [8.404, 7.239, 6.4], [8.908, 6.682, 12.312], [5.014, 1.647, 7.369], [8.266, 5.286, 15.844], [10.301, 2.734, 12.213], [6.356, 9.006, 6.296], [0.539, 3.223, 8.091], [4.599, 8.04, 8.095], [6.481, 2.654, 11.28], [9.527, 4.385, 10.272], [8.461, 6.695, 10.743], [5.016, 5.669, 6.046], [3.93, 6.607, 8.521], [8.429, 9.795, 10.385], [1.245, 7.384, 9.352], [2.46, 2.488, 12.629], [9.648, 1.973, 6.362], [4.716, 5.544, 7.624], [10.415, 0.413, 11.166], [10.43, 6.488, 9.079], [6.643, 5.344, 5.962], [5.637, 10.237, 8.885], [2.336, 6.854, 8.279], [2.965, 3.714, 7.505], [6.07, 1.26, 8.516], [6.28, 4.296, 11.171], [6.272, 7.922, 12.429], [10.417, 3.417, 6.572], [4.815, 8.59, 6.566], [1.45, 6.622, 12.312], [9.85, 0.458, 8.605], [1.867, 7.113, 10.834], [9.202, 0.807, 13.526], [9.082, 5.106, 12.747], [1.16, 4.835, 11.923], [3.967, 4.629, 5.299], [7.546, 1.38, 7.869], [0.984, 8.976, 9.171], [9.399, 1.388, 12.052], [3.644, 0.997, 6.781], [3.87, 9.921, 6.351], [9.304, 4.615, 6.342], [3.742, 4.573, 11.804], [1.226, 3.705, 5.59], [9.065, 5.778, 9.549], [10.04, 4.225, 11.793], [8.76, 9.914, 6.523], [3.258, 1.998, 5.534], [10.051, 10.007, 9.853], [5.672, 8.98, 13.485], [5.956, 2.171, 9.828], [7.991, 2.017, 11.458], [2.489, 6.825, 13.458], [2.073, 2.758, 8.457], [8.476, 10.115, 15.691], [3.204, 9.046, 21.879], [10.223, 1.63, 19.486], [6.2, 7.773, 17.812], [1.452, 7.932, 22.165], [9.94, 3.725, 18.827], [1.951, 5.109, 19.043], [1.378, 7.603, 20.057], [8.301, 7.824, 20.081], [4.876, 7.924, 20.065], [5.14, 7.516, 15.303], [6.969, 2.527, 17.853], [4.614, 9.178, 17.493], [3.188, 6.666, 19.503], [3.638, 3.08, 17.873], [10.203, 0.019, 23.268], [8.451, 4.116, 23.694], [4.95, 4.116, 23.701], [10.0, 6.666, 18.369], [8.454, 1.31, 23.643], [1.454, 9.37, 23.692], [2.778, 5.367, 16.115], [5.462, 4.809, 16.465], [7.23, 5.348, 18.298], [10.202, 9.046, 21.878], [8.451, 9.368, 23.694], [4.952, 6.559, 23.644], [3.204, 5.266, 23.27], [10.199, 1.269, 21.683], [3.204, 0.015, 23.27], [1.449, 6.56, 23.637], [8.4, 2.47, 20.16], [1.448, 1.312, 23.64], [5.466, 3.956, 18.218], [0.142, 5.412, 19.667], [3.318, 10.492, 18.424], [6.702, 0.017, 23.27], [3.205, 3.796, 21.879], [8.451, 2.68, 22.168], [6.327, 1.782, 14.662], [6.698, 3.797, 21.88], [3.204, 1.269, 21.688], [4.953, 9.367, 23.697], [1.424, 10.332, 17.137], [6.697, 6.52, 21.688], [8.848, 2.03, 15.982], [6.7, 9.048, 21.878], [1.476, 2.488, 20.157], [10.202, 6.518, 21.684], [8.451, 7.932, 22.168], [6.701, 5.265, 23.272], [3.144, 1.738, 19.311], [5.057, 2.339, 19.928], [6.676, 6.343, 16.405], [8.379, 7.806, 16.191], [2.777, 7.21, 15.544], [1.455, 4.118, 23.694], [3.204, 6.519, 21.686], [4.956, 1.31, 23.646], [2.936, 9.324, 16.169], [8.454, 6.557, 23.638], [1.937, 3.716, 16.698], [6.574, 6.839, 19.553], [10.203, 3.794, 21.878], [4.952, 7.929, 22.169], [1.454, 2.68, 22.166], [10.203, 5.266, 23.267], [0.743, 10.327, 19.15], [6.967, 1.179, 19.545], [1.337, 1.81, 17.714], [4.951, 2.679, 22.17], [6.701, 1.271, 21.686], [4.896, 5.399, 19.49], [7.773, 7.558, 13.022], [9.982, 8.738, 19.274], [6.861, 0.951, 16.32], [0.518, 0.442, 15.446], [8.691, 0.139, 19.28], [2.855, 2.353, 13.969], [0.113, 4.464, 16.48], [8.755, 3.776, 17.078], [5.486, 8.777, 14.83], [2.091, 2.839, 14.949], [3.439, 7.466, 17.721], [4.029, 1.725, 14.254], [9.99, 6.414, 16.365], [10.044, 9.174, 17.23], [5.601, 9.784, 15.733], [5.319, 1.864, 13.794], [8.963, 8.998, 16.388], [6.042, 0.099, 18.103], [0.888, 7.464, 15.595]]}, "structure_after_r2SCAN": {"cell_angstrom": [10.5, 10.5, 29.0], "elements": "O Si O Si O O O Si O O Si Si O O Si Si O Si O Si O O O O O O Si O O Si Si O Si O O O O O O O O O Si O Si Si Si Si O O O O O O O O Si Si O O O O Si Si O O Si O O O O Si O O Hf O Hf O O O O O O O Hf Hf O Hf O O O O O O O O O O O Hf O Hf O O O Hf Hf O Hf O Hf O O O O Hf O O O O O Hf Hf Hf O Hf O Hf O O O O O Hf Hf O Hf Hf Hf O Hf O Hf O O O Sc Sc O O B O Sc B O O O Sc O O B B O O", "tags": "10011010111001110001011000111001110010000001100101111000100010110011111012112111111111122212211122222221211122212221212122211111222121122221112211111111111111111111", "positions_angstrom": [[5.4, 2.092, 12.398], [8.084, 5.656, 6.727], [2.458, 1.23, 7.923], [9.1, 0.411, 15.018], [4.459, 6.15, 9.975], [4.621, 7.228, 5.632], [2.262, 3.104, 10.034], [8.967, 0.831, 7.311], [5.57, 6.428, 12.282], [6.162, 8.649, 10.96], [2.422, 3.649, 11.553], [7.81, 8.662, 6.928], [7.625, 8.585, 8.561], [10.424, 7.298, 12.313], [5.022, 5.333, 11.249], [6.904, 9.37, 9.741], [8.011, 5.58, 8.355], [2.859, 3.557, 5.894], [8.404, 7.239, 6.4], [8.893, 6.77, 12.247], [5.014, 1.647, 7.369], [7.699, 4.788, 15.644], [10.107, 2.752, 12.338], [6.356, 9.006, 6.296], [0.539, 3.223, 8.091], [4.599, 8.04, 8.095], [6.393, 2.617, 11.259], [9.483, 4.388, 10.306], [8.395, 6.702, 10.697], [5.016, 5.669, 6.046], [3.93, 6.607, 8.521], [8.423, 9.784, 10.382], [1.244, 7.388, 9.338], [2.316, 2.48, 12.59], [9.648, 1.973, 6.362], [4.716, 5.544, 7.624], [10.369, 0.482, 11.162], [10.43, 6.488, 9.079], [6.643, 5.344, 5.962], [5.637, 10.237, 8.885], [2.336, 6.854, 8.279], [2.965, 3.714, 7.505], [6.07, 1.26, 8.516], [6.244, 4.25, 11.141], [6.236, 7.888, 12.393], [10.417, 3.417, 6.572], [4.815, 8.59, 6.566], [1.399, 6.604, 12.215], [9.85, 0.458, 8.605], [1.924, 7.069, 10.775], [8.898, 0.685, 13.426], [9.08, 5.22, 12.773], [1.097, 4.819, 11.886], [3.967, 4.629, 5.299], [7.546, 1.38, 7.869], [0.984, 8.976, 9.171], [9.273, 1.378, 12.047], [3.644, 0.997, 6.781], [3.87, 9.921, 6.351], [9.304, 4.615, 6.342], [3.706, 4.555, 11.788], [1.226, 3.705, 5.59], [9.061, 5.777, 9.553], [9.965, 4.237, 11.842], [8.76, 9.914, 6.523], [3.258, 1.998, 5.534], [10.042, 10.029, 9.872], [5.458, 8.767, 13.47], [5.864, 2.176, 9.798], [7.902, 1.989, 11.366], [2.423, 6.722, 13.373], [2.073, 2.758, 8.457], [8.04, 9.64, 15.374], [2.618, 8.496, 21.69], [9.654, 1.128, 19.277], [5.675, 7.264, 17.648], [0.865, 7.382, 21.975], [9.403, 3.264, 18.652], [1.382, 4.587, 18.728], [0.784, 6.975, 19.851], [7.739, 7.264, 19.886], [4.302, 7.389, 19.865], [4.707, 7.143, 15.124], [6.39, 2.02, 17.666], [4.088, 8.687, 17.408], [2.632, 6.103, 19.317], [3.089, 2.577, 17.701], [9.616, -0.531, 23.078], [7.865, 3.566, 23.504], [4.364, 3.566, 23.511], [9.412, 6.166, 18.089], [7.867, 0.76, 23.453], [0.868, 8.82, 23.502], [2.238, 4.882, 15.915], [4.899, 4.358, 16.259], [6.682, 4.816, 18.108], [9.615, 8.496, 21.688], [7.864, 8.818, 23.504], [4.365, 6.009, 23.454], [2.617, 4.716, 23.08], [9.613, 0.719, 21.493], [2.618, -0.535, 23.08], [0.862, 6.01, 23.447], [7.842, 1.959, 19.957], [0.862, 0.762, 23.45], [4.899, 3.452, 17.98], [-0.407, 4.999, 19.441], [2.762, 9.992, 18.301], [6.116, -0.533, 23.08], [2.618, 3.246, 21.689], [7.864, 2.131, 21.978], [6.137, 1.384, 14.559], [6.112, 3.247, 21.69], [2.617, 0.719, 21.498], [4.366, 8.817, 23.507], [0.911, 9.844, 16.999], [6.11, 5.97, 21.498], [8.447, 1.474, 16.057], [6.113, 8.498, 21.688], [0.893, 1.968, 19.974], [9.615, 5.968, 21.494], [7.864, 7.382, 21.978], [6.114, 4.715, 23.082], [2.575, 1.25, 19.151], [4.492, 1.826, 19.759], [6.134, 5.871, 16.208], [7.841, 7.343, 15.924], [2.279, 6.767, 15.446], [0.868, 3.568, 23.504], [2.617, 5.97, 21.496], [4.369, 0.76, 23.456], [2.425, 8.828, 16.053], [7.867, 6.007, 23.448], [1.38, 3.285, 16.599], [6.006, 6.286, 19.367], [9.617, 3.244, 21.689], [4.366, 7.379, 21.979], [0.867, 2.13, 21.976], [9.616, 4.716, 23.077], [0.154, 9.793, 18.97], [6.386, 0.699, 19.395], [0.802, 1.311, 17.571], [4.365, 2.129, 21.98], [6.114, 0.721, 21.496], [4.328, 4.861, 19.29], [7.775, 7.671, 12.941], [9.324, 8.268, 19.011], [6.422, 0.438, 16.226], [0.092, -0.037, 15.284], [8.112, -0.37, 19.034], [2.626, 2.179, 13.929], [-0.457, 3.974, 16.25], [8.205, 3.324, 16.96], [5.066, 8.424, 14.74], [1.714, 2.342, 14.884], [2.91, 6.948, 17.561], [3.868, 1.691, 14.204], [9.447, 5.902, 16.067], [9.544, 8.661, 16.959], [5.054, 9.403, 15.677], [5.154, 1.716, 13.724], [8.479, 8.513, 16.089], [5.5, -0.426, 18.01], [0.38, 6.908, 15.242]]}, "run_times": ["melt and quench of 2 cells with the learned potential PET-MAD, 64 runs (164 atoms): 2,344 to 6,112 s each on 4 vCPUs (AMD EPYC, Intel Xeon).", "r²SCAN relaxation, 128 runs (164 atoms): 100 to 1,274 s each on 16 vCPUs (AMD EPYC, Intel Xeon).", "HSE06 single point, 4 runs (164 atoms): 484 to 896 s each on 16 vCPUs (AMD EPYC, Intel Xeon)."]}